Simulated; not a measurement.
{"material": "P6/mmm LaZn₅(10-10) on Pnnm CuSe₂(010)", "family": "joints between two conductors", "design": {"substrate": "CuSe2", "film": "LaZn5", "fit": 1}, "method": "One abrupt interface between two stoichiometric slabs in vacuum, at 0 K, with the film strained to the substrate. Indices are on the axes of each space group's standard setting. Each crystal was relaxed beforehand in r²SCAN+rVV10 in VASP. The learned potential PET-MAD ranked its faces and endings, and with D3 chose the arrangement, and but for magnetic metals and some other magnets set the film's thinning and inner displacements and each slab's far face, which DFT holds as they are. r²SCAN+rVV10 in our DFT code (PAW, 480 eV, dipole correction) relaxed up to 6 Å on each side of the interface, and the same atoms of each slab alone, for up to three pairs of endings. The values are those of the pair with the highest work of separation less the cost of its two cuts, which is the potential's less what the bare slabs gain in DFT.", "check_against_measurements": {"summary": "The works were compared with published values for 30 pairs. The 6 pairs of solid elements, whose values rest on estimated surface energies, were 0.27 J/m² off (root mean square), but the 24 of a metal on a carbide, nitride or boride, mostly measured as liquid drops and then raised by 28% (the median by which the solid metals' calculated surface energies exceed their liquids' measured surface tensions), were 1.3 J/m² too high on average, and their differences hardly beat predicting none (1.15 against 1.26 J/m²). The work functions of 41 faces, nearly all of elements, were 0.31 eV off, and 0.11 eV too low on average. Works between other compounds, and the distance, are unchecked. About a fifth of the library was added after this comparison: most of its magnets, ordered alloys and semimetals, every crystal of over 24 atoms, and those with Pr, Nd or a noble gas.", "properties": {"work of separation": {"bar": "missed, with an error in a change of 1.18 J/m², against a bar of 0.45 and 1.44 for predicting no change", "least_change_taken_as_resolved": "1.45 J/m²"}, "contact potential": {"bar": "missed, with an error in a change of 0.41 eV, against a bar of 0.30 and 0.82 for predicting no change", "least_change_taken_as_resolved": "0.45 eV"}}}, "warnings": ["Nothing tests how far the two crystals would react in time, or whether this interface could be grown. Other faces, endings or oxygen contents can give very different values."], "caution": "Some of these results are doubtful; see the notes after them.", "substrate": {"formula": "CuSe2", "space_group": "Pnnm", "lattice_lengths_A": [5.006, 6.195, 3.737], "face": "(010)", "cells_in_the_ending": 1, "outer_planes_before_relaxing": "Se, Cu at 0.7 Å, Se at 1.4 Å", "on_the_relaxed_bare_face": "each element's outermost atom lies at a depth of 0.0 Å for Se and 0.9 Å for Cu", "bare_work_function_eV": 5.2}, "film": {"formula": "LaZn5", "space_group": "P6/mmm", "lattice_lengths_A": [5.41, 5.41, 4.183], "face": "(10-10)", "cells_in_the_ending": 1, "outer_planes_before_relaxing": "Zn, LaZn at 1.6 Å", "on_the_relaxed_bare_face": "each element's outermost atom lies at a depth of 0.0 Å for Zn and 1.9 Å for La", "note": "The lattice lengths are the unstrained crystal's, and the bare levels the strained film's.", "bare_work_function_eV": 3.82}, "fit": "6 cells of LaZn₅(10-10) on 7 of CuSe₂(010), with [1-210] along [201], in 131.0 Å² and 192 atoms; the film is strained by +1.4% and −4.9% in the plane and +1.9% along its normal", "values": {"work_of_separation_J_per_m2": 2.63, "shortest_distance_across_A": 2.34, "contact_potential_eV": -1.38}, "standard_errors": {}, "definitions": {"work_of_separation_J_per_m2": "The energy to part the interface into two relaxed slabs, with the film still strained.", "shortest_distance_across_A": "The shortest distance between an atom of the substrate and one of the film.", "contact_potential_eV": "The film's work function less the substrate's, on the bare faces that join."}, "search": ["the learned potential PET-MAD, with D3's dispersion, relaxed 30 placings of 3 pairs of endings, and has a work of separation of 2.69 J/m² for this one", "CuSe₂ ends, before relaxing and in one cell of its face, in Se, Cu at 0.7 Å, Se at 1.4 Å", "LaZn₅ ends, before relaxing and in one cell of its face, in Zn, LaZn at 1.6 Å"], "other_endings": ["in the same DFT with LaZn₅ ending in Zn, Zn₂ at 0.8 Å, Zn at 1.6 Å, which ranks 0.93 J/m² behind: contact potential −1.05 eV and work of separation 1.50 J/m², with a bare work function of 4.15 eV for LaZn₅ and Zn–Se nearest across (its joined cell's furthest atom, of Se, moved 2.76 Å; less sure, for a rearranged joined cell and the start of a reaction or of mixing)"], "bonding": "shortest distance across 2.34 Å (Zn–Se, the film's atom first); contacts within 1.17 times their covalent radii and 0.7 Å of both atoms' shortest: Zn–Se 16.8 per nm² at 2.34–2.76 Å, Zn–Cu 3.1 per nm² at 2.48–2.72 Å, La–Se 9.9 per nm² at 2.83–3.12 Å", "structure": {"cell_A": [[3.737, 10.012, 0.0], [-11.211, 5.006, 0.0], [0.0, 0.0, 40.32]], "symbols": "Se Cu Se Se Cu Se Se Cu Se Se Cu Se Se Cu Se Se Cu Se Se Cu Se Se Cu Se Se Cu Se Se Cu Se Se Cu Se Se Cu Se Se Cu Se Se Cu Se Se Cu Se Se Cu Se Se Cu Se Se Cu Se Se Cu Se Se Cu Se Se Cu Se Se Cu Se Se Cu Se Se Cu Se Se Cu Se Se Cu Se Se Cu Se Se Cu Se Zn Zn Zn La Zn Zn Zn Zn Zn La Zn Zn Zn Zn Zn La Zn Zn Zn Zn Zn La Zn Zn Zn Zn Zn La Zn Zn Zn Zn Zn La Zn Zn Zn Zn Zn La Zn Zn Zn Zn Zn La Zn Zn Zn Zn Zn La Zn Zn Zn Zn Zn La Zn Zn Zn Zn Zn La Zn Zn Zn Zn Zn La Zn Zn Zn Zn Zn La Zn Zn Zn Zn Zn La Zn Zn Zn Zn Zn La Zn Zn Zn Zn Zn La Zn Zn Zn Zn Zn La Zn Zn Zn Zn Zn La Zn Zn", "substrate_atoms": 84, "positions_from_the_learned_potential_A": [[-7.48, 8.92, 7.39], [-5.61, 7.56, 8.3], [-7.48, 5.89, 8.66], [-5.61, 8.47, 10.58], [-7.48, 5.03, 11.22], [-5.61, 6.57, 11.95], [-7.48, 9.06, 13.7], [-5.6, 7.47, 14.28], [-7.49, 5.98, 15.1], [-5.54, 8.14, 17.09], [-7.56, 4.72, 17.11], [-7.9, 5.66, 19.34], [-7.48, 13.93, 7.39], [-5.61, 12.56, 8.3], [-7.48, 10.9, 8.66], [-5.61, 13.48, 10.58], [-7.48, 10.03, 11.22], [-5.61, 11.57, 11.95], [-7.44, 14.15, 13.63], [-5.56, 12.53, 14.32], [-7.46, 11.04, 15.01], [-5.71, 13.36, 16.81], [-7.53, 9.24, 16.44], [-6.61, 10.99, 19.48], [-3.75, 8.92, 7.39], [-1.88, 7.56, 8.3], [-3.74, 5.89, 8.66], [-1.87, 8.47, 10.58], [-3.74, 5.03, 11.22], [-1.87, 6.57, 11.95], [-3.77, 9.08, 13.65], [-1.84, 7.44, 14.31], [-3.77, 5.94, 15.04], [-1.77, 8.15, 16.64], [-3.77, 4.74, 17.13], [-3.64, 6.07, 19.26], [-7.48, 3.91, 7.39], [-5.61, 2.55, 8.3], [-3.74, 10.9, 8.66], [-5.61, 3.47, 10.58], [-3.74, 10.03, 11.22], [-1.87, 11.57, 11.95], [-7.44, 4.08, 13.68], [-5.64, 2.53, 14.49], [-3.74, 10.93, 15.11], [-5.66, 3.36, 17.01], [-3.65, 9.58, 17.04], [-2.72, 10.25, 19.15], [-0.01, 3.91, 7.39], [-9.35, 7.56, 8.3], [-0.01, 0.89, 8.66], [-9.35, 8.47, 10.58], [-0.01, 0.02, 11.22], [-9.35, 6.57, 11.95], [0.05, 4.02, 13.65], [-9.34, 7.44, 14.29], [-0.01, 1.0, 15.08], [-9.29, 8.1, 17.46], [3.57, 9.68, 17.05], [-0.49, 0.47, 19.41], [-0.01, 8.92, 7.39], [1.86, 7.56, 8.3], [-0.01, 5.89, 8.66], [1.86, 8.47, 10.58], [-0.01, 5.03, 11.22], [1.86, 6.57, 11.95], [-0.02, 9.1, 13.58], [1.87, 7.58, 14.33], [0.08, 5.86, 15.09], [1.84, 8.16, 16.74], [0.06, 4.52, 17.04], [-0.31, 4.58, 19.49], [-3.75, 3.91, 7.39], [-1.88, 2.55, 8.3], [-0.01, 10.9, 8.66], [-1.87, 3.47, 10.58], [-0.01, 10.03, 11.22], [-1.87, 1.56, 11.95], [-3.78, 4.08, 13.63], [-1.89, 2.53, 14.38], [-0.04, 11.0, 15.0], [-1.94, 3.27, 16.79], [0.05, 9.63, 16.88], [0.8, 7.71, 19.57], [-3.77, 6.53, 32.93], [-2.69, 9.13, 32.92], [-1.36, 6.99, 32.53], [-0.42, 9.5, 30.82], [-3.23, 7.83, 30.69], [-1.36, 6.99, 29.17], [-2.76, 9.09, 28.41], [-3.7, 6.57, 28.4], [-0.43, 9.5, 27.66], [-1.36, 7.0, 26.06], [-2.29, 10.33, 26.06], [-2.3, 4.48, 24.51], [-3.66, 6.58, 23.74], [-2.76, 9.12, 23.69], [-1.31, 7.11, 22.87], [-2.41, 4.44, 21.36], [-3.17, 7.86, 21.45], [-1.21, 6.6, 18.34], [-1.9, 11.53, 32.93], [-4.56, 4.12, 32.92], [-3.23, 1.99, 32.53], [-2.29, 4.49, 30.82], [-5.1, 2.82, 30.69], [-3.23, 1.99, 29.17], [-4.63, 4.08, 28.41], [-1.83, 11.57, 28.4], [-2.29, 4.49, 27.66], [-3.23, 1.99, 26.06], [-4.16, 5.33, 26.06], [-0.41, 9.49, 24.35], [-1.87, 11.57, 23.7], [-4.63, 4.1, 23.73], [-3.26, 1.93, 23.01], [-0.47, 9.83, 20.98], [-5.13, 2.86, 21.46], [-2.5, 1.37, 18.21], [-7.51, 8.2, 32.93], [-6.43, 10.8, 32.92], [-5.1, 8.66, 32.53], [-4.16, 11.16, 30.82], [-6.97, 9.5, 30.69], [-5.1, 8.66, 29.17], [-6.5, 10.76, 28.41], [-7.44, 8.24, 28.4], [-4.16, 11.17, 27.66], [-5.1, 8.66, 26.06], [-6.03, 12.0, 26.06], [-6.02, 6.17, 24.47], [-7.42, 8.23, 23.68], [-6.57, 10.75, 23.69], [-5.1, 8.7, 22.92], [-5.92, 6.17, 21.26], [-7.06, 9.25, 21.29], [-4.58, 8.48, 19.33], [-5.64, 13.2, 32.93], [-8.3, 5.79, 32.92], [-6.97, 3.66, 32.53], [-6.03, 6.16, 30.82], [-8.84, 4.49, 30.69], [-6.97, 3.65, 29.17], [-8.37, 5.75, 28.41], [-5.57, 13.24, 28.4], [-6.03, 6.16, 27.66], [-6.96, 3.66, 26.06], [-7.9, 7.0, 26.06], [-4.2, 11.16, 24.48], [-5.58, 13.26, 23.72], [-8.33, 5.75, 23.68], [-6.96, 3.68, 22.96], [-4.3, 11.22, 21.32], [-8.81, 4.35, 21.41], [-4.76, 2.36, 18.98], [-0.04, 4.86, 32.93], [1.05, 7.46, 32.92], [-8.84, 10.33, 32.53], [-7.9, 12.83, 30.82], [0.51, 6.16, 30.69], [-8.84, 10.33, 29.17], [0.98, 7.42, 28.41], [0.04, 4.9, 28.4], [-7.9, 12.84, 27.66], [-8.83, 10.33, 26.06], [1.44, 8.66, 26.06], [-9.76, 7.84, 24.3], [0.01, 4.95, 23.73], [1.0, 7.36, 23.75], [-8.89, 10.16, 22.83], [-9.79, 7.57, 20.61], [0.49, 6.07, 21.39], [-7.28, 8.47, 18.86], [1.83, 9.86, 32.93], [-0.82, 2.46, 32.92], [-10.71, 5.32, 32.53], [-9.77, 7.83, 30.82], [-1.36, 1.15, 30.69], [-10.71, 5.32, 29.17], [-0.89, 2.42, 28.41], [1.91, 9.91, 28.4], [-9.77, 7.83, 27.66], [-10.7, 5.33, 26.06], [-0.42, 3.66, 26.06], [-7.89, 12.83, 24.45], [1.95, 9.85, 23.68], [-0.88, 2.44, 23.71], [-10.63, 5.41, 22.95], [-7.99, 12.94, 21.17], [-1.39, 1.23, 21.57], [-5.47, 13.38, 19.13]], "relaxed_positions_A": [[-7.48, 8.92, 7.39], [-5.61, 7.56, 8.3], [-7.48, 5.89, 8.66], [-5.61, 8.47, 10.58], [-7.48, 5.03, 11.22], [-5.61, 6.57, 11.95], [-7.47, 9.04, 13.71], [-5.58, 7.46, 14.26], [-7.47, 6.0, 15.08], [-5.59, 8.13, 17.07], [-7.48, 4.8, 17.13], [-7.95, 5.61, 19.37], [-7.48, 13.93, 7.39], [-5.61, 12.56, 8.3], [-7.48, 10.9, 8.66], [-5.61, 13.48, 10.58], [-7.48, 10.03, 11.22], [-5.61, 11.57, 11.95], [-7.44, 14.14, 13.64], [-5.58, 12.55, 14.32], [-7.46, 11.05, 15.02], [-5.64, 13.43, 16.82], [-7.61, 9.23, 16.43], [-6.64, 11.0, 19.43], [-3.75, 8.92, 7.39], [-1.88, 7.56, 8.3], [-3.74, 5.89, 8.66], [-1.87, 8.47, 10.58], [-3.74, 5.03, 11.22], [-1.87, 6.57, 11.95], [-3.77, 9.09, 13.67], [-1.82, 7.43, 14.29], [-3.74, 5.95, 15.05], [-1.76, 8.15, 16.62], [-3.76, 4.76, 17.16], [-3.63, 6.11, 19.29], [-7.48, 3.91, 7.39], [-5.61, 2.55, 8.3], [-3.74, 10.9, 8.66], [-5.61, 3.47, 10.58], [-3.74, 10.03, 11.22], [-1.87, 11.57, 11.95], [-7.45, 4.07, 13.7], [-5.63, 2.52, 14.45], [-3.75, 10.95, 15.13], [-5.64, 3.33, 17.03], [-3.68, 9.54, 17.03], [-2.73, 10.16, 19.17], [-0.01, 3.91, 7.39], [-9.35, 7.56, 8.3], [-0.01, 0.89, 8.66], [-9.35, 8.47, 10.58], [-0.01, 0.02, 11.22], [-9.35, 6.57, 11.95], [0.06, 4.0, 13.65], [-9.34, 7.44, 14.28], [-0.03, 1.01, 15.08], [-9.32, 8.05, 17.48], [3.59, 9.7, 17.08], [-0.58, 0.5, 19.43], [-0.01, 8.92, 7.39], [1.86, 7.56, 8.3], [-0.01, 5.89, 8.66], [1.86, 8.47, 10.58], [-0.01, 5.03, 11.22], [1.86, 6.57, 11.95], [-0.03, 9.1, 13.59], [1.88, 7.59, 14.29], [0.1, 5.86, 15.07], [1.94, 8.09, 16.7], [0.11, 4.59, 17.07], [-0.33, 4.57, 19.51], [-3.75, 3.91, 7.39], [-1.88, 2.55, 8.3], [-0.01, 10.9, 8.66], [-1.87, 3.47, 10.58], [-0.01, 10.03, 11.22], [-1.87, 1.56, 11.95], [-3.79, 4.07, 13.64], [-1.9, 2.55, 14.36], [-0.04, 10.99, 15.04], [-1.9, 3.31, 16.76], [0.13, 9.57, 16.9], [0.83, 7.69, 19.53], [-3.77, 6.52, 33.04], [-2.69, 9.12, 33.03], [-1.36, 6.98, 32.64], [-0.42, 9.49, 30.93], [-3.23, 7.82, 30.8], [-1.36, 6.98, 29.28], [-2.76, 9.08, 28.51], [-3.7, 6.56, 28.51], [-0.42, 9.49, 27.77], [-1.36, 6.99, 26.16], [-2.29, 10.32, 26.16], [-2.3, 4.47, 24.55], [-3.65, 6.58, 23.8], [-2.76, 9.11, 23.77], [-1.32, 7.12, 22.91], [-2.44, 4.41, 21.4], [-3.19, 7.88, 21.46], [-1.24, 6.59, 18.34], [-1.9, 11.52, 33.04], [-4.56, 4.11, 33.03], [-3.23, 1.98, 32.64], [-2.29, 4.48, 30.93], [-5.1, 2.81, 30.8], [-3.23, 1.98, 29.28], [-4.63, 4.07, 28.51], [-1.83, 11.57, 28.51], [-2.29, 4.48, 27.77], [-3.23, 1.98, 26.16], [-4.16, 5.32, 26.16], [-0.4, 9.48, 24.38], [-1.86, 11.57, 23.76], [-4.64, 4.08, 23.8], [-3.25, 1.91, 23.08], [-0.43, 9.81, 20.97], [-5.14, 2.84, 21.5], [-2.52, 1.41, 18.15], [-7.51, 8.19, 33.04], [-6.43, 10.79, 33.03], [-5.1, 8.65, 32.64], [-4.16, 11.15, 30.93], [-6.97, 9.49, 30.8], [-5.1, 8.65, 29.28], [-6.5, 10.75, 28.51], [-7.43, 8.23, 28.51], [-4.16, 11.16, 27.77], [-5.09, 8.65, 26.16], [-6.03, 11.99, 26.16], [-6.03, 6.17, 24.5], [-7.42, 8.23, 23.7], [-6.57, 10.73, 23.73], [-5.09, 8.71, 22.98], [-5.93, 6.14, 21.29], [-7.04, 9.33, 21.29], [-4.63, 8.49, 19.31], [-5.64, 13.19, 33.04], [-8.29, 5.78, 33.03], [-6.97, 3.65, 32.64], [-6.03, 6.15, 30.93], [-8.83, 4.48, 30.8], [-6.97, 3.64, 29.28], [-8.36, 5.74, 28.51], [-5.57, 13.23, 28.51], [-6.03, 6.15, 27.77], [-6.96, 3.65, 26.16], [-7.9, 6.99, 26.16], [-4.21, 11.16, 24.5], [-5.58, 13.26, 23.8], [-8.34, 5.74, 23.75], [-6.96, 3.67, 23.02], [-4.29, 11.24, 21.31], [-8.81, 4.36, 21.44], [-4.78, 2.33, 19.01], [-0.03, 4.85, 33.04], [1.05, 7.45, 33.03], [-8.84, 10.32, 32.64], [-7.9, 12.82, 30.93], [0.51, 6.15, 30.8], [-8.84, 10.32, 29.28], [0.98, 7.41, 28.51], [0.04, 4.89, 28.51], [-7.9, 12.83, 27.77], [-8.83, 10.32, 26.16], [1.45, 8.65, 26.16], [-9.75, 7.84, 24.35], [0.01, 4.96, 23.79], [0.99, 7.34, 23.82], [-8.9, 10.17, 22.88], [-9.78, 7.57, 20.63], [0.46, 6.07, 21.37], [-7.29, 8.46, 18.88], [1.83, 9.85, 33.04], [-0.82, 2.45, 33.03], [-10.71, 5.32, 32.64], [-9.77, 7.82, 30.93], [-1.36, 1.14, 30.8], [-10.7, 5.31, 29.28], [-0.89, 2.41, 28.51], [1.91, 9.9, 28.51], [-9.77, 7.82, 27.77], [-10.7, 5.32, 26.16], [-0.42, 3.65, 26.16], [-7.89, 12.81, 24.46], [1.96, 9.84, 23.75], [-0.88, 2.43, 23.8], [-10.63, 5.41, 23.0], [-8.01, 12.92, 21.21], [-1.35, 1.24, 21.63], [-5.61, 13.4, 19.16]], "largest_force_eV_per_A": 0.03}, "notes_on_the_results": {"warnings": ["The joined cell has rearranged, moving an atom of Se in CuSe₂ by 4.3 Å and an atom of Zn in LaZn₅ by 2.7 Å, and another search could end elsewhere.", "The crystals have begun to react or mix, and the values include that. These atoms have lost at least half of their shortest bonds to their own crystal, and are bonded to the other: 3 Se of CuSe₂ (from Se to Zn), 5 Se of CuSe₂ (from Cu to Zn) and 3 Zn of LaZn₅ (from Zn to Se).", "Alone, the slab of LaZn₅ has rearranged, moving an atom of Zn by 2.6 Å, much as in the joined cell. Its bare levels are that slab's, and the work is measured against it."]}, "run_times": ["structure search with the learned potential PET-MAD and D3 (192 atoms): 460 s on 16 vCPUs (AMD EPYC).", "r²SCAN+rVV10 relaxation of a slab in our DFT code, 5 runs (84 to 192 atoms): 176 to 1,174 s each on 16 vCPUs (Intel Xeon).", "r²SCAN+rVV10 single point of a slab in our DFT code, 2 runs (192 atoms): 561 to 919 s each on 60 vCPUs (Intel Xeon).", "r²SCAN+rVV10 single point of a slab in our DFT code, 3 runs (84 to 108 atoms): 219 to 489 s each on 16 vCPUs (Intel Xeon)."]}